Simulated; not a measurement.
{"formula": "NaCl", "space_group": "Fm-3m", "property": "sound speeds, the Debye temperature, and rough estimates of the thermal conductivity", "method": {"name": "Christoffel's equation for sound, starting from the crystal as relaxed in revPBE", "program": "dft", "run_in": "revPBE", "by_quantity": ["Debye temperature, longitudinal speed of sound, transverse speed of sound: revPBE, from the elastic constants"], "in_general": "The elastic constants, from strained cells in the ground state's own method, give the speeds and the Debye temperature. Cahill's model gives the conductivity of a glass, and Slack's formula a rough one for the crystal, with no scattering calculated and the anharmonicity guessed from Poisson's ratio. In our test on 51 measured crystals, with r²SCAN's elastic constants, Slack's was typically off by a factor of 2.6, either way. The ground state's own program gives the stresses. Our own scripts fit the elastic constants to them, and apply the published formulas."}, "structure": {"cell": {"a": 5.825}, "sites": [["Na", "4a", 0, 0, 0], ["Cl", "4b", 0.5, 0.5, 0.5]], "relaxed_in": "revPBE", "starting_structure": "a measured one from the Crystallography Open Database"}, "values": {"longitudinal_sound_speed_of_a_polycrystal_in_km/s": 4.29, "shear_sound_speed_of_a_polycrystal_in_km/s": 2.51, "Debye_mean_of_the_sound_speeds_in_km/s": 2.78, "highest_sound_speed_in_any_direction_in_km/s": 4.34, "lowest_sound_speed_in_any_direction_in_km/s": 2.47, "acoustic_impedance_of_a_polycrystal_in_MRayl": 8.4, "Debye_temperature_from_the_elastic_constants_in_K": 284, "least_lattice_thermal_conductivity_at_300_K_by_Cahill's_model_in_W/(m_K)": 0.58, "lattice_thermal_conductivity_at_300_K_by_Slack's_formula_in_W/(m_K)": 6.3}, "notes_on_the_results": {"notes": ["Sound, from the elastic constants by the DFT code's revPBE: in a polycrystal 4.29 km/s lengthwise and 2.51 in shear, from a bulk modulus of 19.6 GPa, a shear modulus of 12.4 GPa and a density of 1.96 g/cm³. Its acoustic impedance is 8.4 MRayl.", "The three waves' speeds in km/s are 4.34, 2.47 and 2.47 along a. Over all directions they range from 2.47 to 4.34.", "Debye temperature: 284 K, from a mean speed of 2.78 km/s, which is over the single crystal's directions and weights the slowest waves most.", "Cahill's model gives 0.58 W/(m K) at 300 K for the conductivity that its lattice would have as a glass, which is roughly the least that it could have.", "Slack's formula gives 6.3 W/(m K) at 300 K, for 2 atoms in the primitive cell and a Grüneisen parameter of 1.45, which is only guessed from Poisson's ratio, 0.24. No scattering of phonons was calculated."]}, "run_times": {"this_calculation": ["revPBE relaxation in a fixed cell for the elastic constants, 2 runs (2 atoms, 7×7×7 k-mesh, 1 step): 1 s each on 4 vCPUs (Intel Xeon)."]}}